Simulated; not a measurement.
{"fragment": "PtF6", "formula": "PtF6", "covered_by": "H*, 4 in the cell, or 2.5 a nm²", "face": "PtSi(011)", "about": "Part of a network of reactions for the thermal atomic layer deposition of PtSi on itself. The slab was cut from the crystal at rev-vdW-DF2's lattice (a = 5.657, b = 3.626, c = 5.967 Å), and is 8.2 Å thick, with its lowest 50% of atoms held and Si outermost. In rev-vdW-DF2 it had the lowest surface energy of 37 endings of 9 low-index faces that aren't polar, each in its smallest cell, at chemical potentials midway between those of the film's equilibria with its two neighbouring solids. In rev-vdW-DF2's tests of this slab with Cl, CO and an adatom, a finer k-mesh than the energies' moved an energy of adsorption by up to 0.02 eV (1.4%), and more held layers by 0.11 eV (9.7%), where the percentages are of those energies' mean size.", "method": "Plane-wave PAW DFT in our DFT code. rev-vdW-DF2 made the structures and vibrations, from starts that learned potentials proposed, and r²SCAN+rVV10, optB88-vdW and RPBE are single points on those structures. optB88-vdW is close kin to rev-vdW-DF2, so their agreement shows little. RPBE has no dispersion, so it binds large fragments too weakly, to the slab and to each other. A star marks what is adsorbed. Energies are electronic, with no zero-point energy unless they say so. PET-MAD ran with D3 dispersion. The slab is Pt48Si48, with its lowest 48 atoms held, in a cell of 1.58 nm² by 25 Å, with a dipole correction. Its k-mesh is 2×2 shifted for structures and 2×2 shifted for energies, which are extrapolated from a Gaussian smearing of 0.2 eV. Each energy had a search for lower electronic states. rev-vdW-DF2's also tested for a magnet, and the other methods have spin only where it found one. In a bond or a structure the slab's atoms are marked (s) and the layer's (l), and z is from the slab's highest atom under the layer alone. Atoms count as bonded within 1.22 times the sum of their covalent radii plus 0.1 Å, and hollows of different stacking aren't told apart. Wavenumbers are with the slab held still, so by the reduced mass the stretch of a bond to one of its atoms is too low, by up to about half where that atom is much the lighter. The layer is held still too, so the stretch of a heavy atom's bond to one of its light atoms can be several times too low. The layer's copies are spectators, and whatever the equation names is added to them. Every structure has that same count, which stay whole on the slab but are arranged anew, and its energy is taken against the layer alone, as its own search arranged it, which needn't be the lowest way. What is added can squeeze the spectators into the rest of a small cell, which can cost more than on a wide face at this coverage. Only a metal atom that is added, bare or in a complex, may bond to spectators, and not if one of its ligands is their like. Any other bond to one counts as another species, and so as another step. Whether such a layer would form, or last at a process's temperature, isn't tested here.", "the_layer_alone_in_rev-vdW-DF2": {"copies_by_their_bonds": {"H to 1 Si": 4}}, "known_errors": ["Against 9 binding energies of H, O and small molecules on Ru, Rh and Ir, derived from measurements, the mean absolute error was 0.33 eV (29% of the mean size) in rev-vdW-DF2, 0.49 (43%) in r²SCAN+rVV10, 0.33 (29%) in optB88-vdW and 0.29 (25%) in RPBE. In rev-vdW-DF2, all of them were too strong. RPBE's error is mostly that of NH₃ and two alkanes, which it binds too weakly or not at all. In rev-vdW-DF2, 7 differences between them of over 0.2 eV (0.61 on average) were 25% off, and 100% had the right sign. So rev-vdW-DF2 missed our pass mark (0.2 eV and 25%, with differences under 50% off and 85% right in sign). Trends between faces are barely tested. No measured case had a halogen, a precursor or a large ligand, or was on Mo or a compound.", "In all 26 whole reactions that were checked against tabulated enthalpies (of metal halides, carbonyls and RuO₄), all four methods put the way from the gaseous precursor to the film too far uphill, by a mean 1.6 to 1.9 eV a molecule (47% to 57% of the mean size). Their spread doesn't show this error, and how it's shared among the steps is unknown.", "That check is of clean faces. Among spectators only two values were checked, water's binding among O on Ru and CO's barrier to burning among O on Rh (with 0.44 of a layer, against the measured 0.5), and the mean absolute error was 0.18 eV (20% of the mean size) in rev-vdW-DF2, 0.33 (37%) in r²SCAN+rVV10, 0.18 (21%) in optB88-vdW and 0.27 (30%) in RPBE. These are too few for a pass.", "A lower arrangement may exist. A fragment that is no step's reactant has seldom had such a start.", "Of 161 random states and tops on covered faces, a search twice as long from another seed found one lower by over 0.1 eV for 29 (18%), by 1.12 eV at most, and only a higher one for 25. It found one for 1 of the 2 that had none.", "In 14 random cases with no spin in the narrower cells, VASP's r²SCAN+rVV10 gave the saddles' heights over their two ends within 0.008 eV of this program's on average (1.0% of their mean size), and 0.04 eV at worst."], "search": "The learned potential PET-MAD relaxed 56 starts, and then 32 changes to the lowest. The starts brought the free molecule down onto the layer or into a hole in it, or took its poses from the clean face, so a lower form may lie behind a barrier. Some were set aside, as it broke up (7 starts); one of the slab's atoms left its site (1 start); it bonded to a spectator (1 start). Another learned potential relaxed the lowest again. DFT relaxed 5 of the proposed structures.", "reaction": "PtF6(g) → PtF6*", "its_energy_eV": {"covered": {"rev-vdW-DF2": -6.49, "r²SCAN+rVV10": -7.32, "optB88-vdW": -6.7, "RPBE": -5.62, "range": "1.70 eV, 26% of their mean size (0.83 eV without RPBE)", "signs": "agree"}}, "in_rev-vdW-DF2": {"bonded": "F to 1 Si (×2)", "bonds_to_the_slab_Å": {"F6–Si(s)": [1.68], "F7–Si(s)": [1.68]}, "own_bonds_Å": {"Pt1–F2": 1.9, "Pt1–F3": 1.92, "Pt1–F4": 1.9, "Pt1–F5": 2.0, "Pt1–F6": 2.21, "Pt1–F7": 2.23}, "bader_charge_e": -1.89, "bader_charges_e": {"Pt1": 1.78, "F2": -0.47, "F3": -0.53, "F4": -0.47, "F5": -0.61, "F6": -0.8, "F7": -0.8}, "work_function_eV": {"the_layer_alone": 4.96, "with_it": 6.29}, "to_the_nearest_spectators_Å": ["F5–H(l) 2.79", "F6–H(l) 3.83", "F7–H(l) 3.83"], "structure_Å": "Pt1 0.00 0.00 2.63; F2 -0.50 -1.61 3.51; F3 -0.99 1.09 3.85; F4 1.65 0.28 3.53; F5 0.99 -1.07 1.26; F6 0.65 1.82 1.56; F7 -1.92 -0.38 1.56; Si(s) 0.55 2.06 -0.10; Si(s) -1.95 -0.53 -0.11; H(l) 2.63 -3.32 1.44; H(l) 1.42 5.58 1.44; H(l) -2.77 -4.11 1.43"}, "notes": ["So that value says nothing of the layer's effect, and isn't given."], "doubts": ["Some of these results are doubtful; see the notes after them."], "notes_on_the_results": {"doubts": ["On PET-MAD 8 of 56 starts of PtF6* broke up, so it may split where it reaches the slab, as most of those starts put it in a ready hole in the layer. Its state is only the lowest that stayed whole."]}, "run_times": ["a search for a fragment's layers with the learned potential PET-MAD (133 atoms): 5,691 s on 16 vCPUs (AMD EPYC).", "anneals by molecular dynamics, and relaxations with a learned potential, and not DFT (100 atoms): 104 s on one shared H100.", "relaxations with a learned potential, and not DFT, 2 runs (100 to 107 atoms): 1 to 2 s each on one shared H100.", "rev-vdW-DF2 relaxation of a slab in our DFT code, 9 runs (100 to 107 atoms): 81 to 279 s each on 16 vCPUs (AMD EPYC, Intel Xeon).", "rev-vdW-DF2 single point on a slab in our DFT code, with a search for lower electronic states, 4 runs (100 to 107 atoms): 39 to 848 s each on 16 vCPUs (AMD EPYC, Intel Xeon).", "a search for a fragment's poses with the learned potential PET-MAD (103 atoms): 960 s on 16 vCPUs (AMD EPYC).", "a search for a fragment's poses among spectators with the learned potential PET-MAD (107 atoms): 257 s on 16 vCPUs (AMD EPYC).", "r²SCAN+rVV10 single point on a slab in our DFT code, with a search for lower electronic states, 2 runs (100 to 107 atoms): 139 to 149 s each on 16 vCPUs (AMD EPYC).", "optB88-vdW single point on a slab in our DFT code, with a search for lower electronic states, 2 runs (100 to 107 atoms): 54 to 55 s each on 16 vCPUs (AMD EPYC).", "RPBE single point on a slab in our DFT code, with a search for lower electronic states, 2 runs (100 to 107 atoms): 44 to 46 s each on 16 vCPUs (Intel Xeon).", "rev-vdW-DF2 force constants of an adsorbate by finite differences in our DFT code, 2 runs (107 atoms): 426 to 1,312 s each on 16 vCPUs (AMD EPYC, Intel Xeon)."]}